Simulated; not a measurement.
{"formula": "RhF3", "space_group": "R-3c", "property": "point defect", "of": {"defect": "Cl on F's site"}, "method": {"name": "HSE06 supercell at one k-point, with the atoms held where r²SCAN left them after a search in PBEsol, and corrected for its size", "program": "VASP 6.6.1, with our DFT code for the band gap and the permittivities, and pydefect 0.10.1 for the correction", "known_error": "This sort of defect wasn't checked systematically, but donors' levels deeper than 0.1 eV were 0.3 eV from measured ones on average, and anion vacancies' 0.5 eV; it binds localised holes less deeply than our study in r²SCAN, by up to 2 eV in the widest gaps."}, "notes": ["Charges from +2 to −2 were calculated, in a supercell of 64 atoms whose images lie 9.8 Å apart. There, at one mean-value k-point, away from Γ, VASP relaxed 14 defect structures with PBEsol, and then, with r²SCAN, the best at each charge that the defect held. A relaxation stops, often at its first step in the second functional, once it is predicted to gain under 4 meV more in the first or 8 meV in the second, and that gain is counted. One that runs out of steps may have up to 50 meV left. The size correction (after Kumagai and Oba) uses a static permittivity of 6.4 to 7.3 by axis.", "An electron that might trap itself beside it wasn't sought. Only the nearest neighbours are listed, so longer bonds may be left out.", "The remaining notes are on the crystal's structure and ground state.", "In our tests on compounds of Rh, Ir, Pd, Pt or Au with oxygen or a halogen, the gap in r²SCAN was typically 30 to 50% narrower than HSE06's, which may itself be too wide."], "structure": {"cell": {"a": 4.884, "c": 13.603}, "sites": [["Rh", "6b", 0, 0, 0], ["F", "18e", 0.3344, 0, 0.25]], "relaxed_in": "r²SCAN", "starting_structure": "a measured one from the Crystallography Open Database"}, "values": {"host_band_gap_eV": 3.15, "stable_charges": [1, 0], "transition_levels": [{"charges": "+1/0", "above_valence_band_eV": 0.07, "below_conduction_band_eV": 3.08}]}, "ground_state": {"method": "r²SCAN", "program": "our DFT code", "energy_above_hull_meV_per_atom": 0, "magnetic_order": "none"}, "notes_on_the_results": {"notes": ["VASP then ran HSE06 on two of the defect's structures and on the perfect cell, with the atoms held. Those are the states that were stable in r²SCAN or might become so, and the hybrid hasn't tested any other charge. The valence-band top is the perfect cell's highest level, moved by r²SCAN's step from its k-point to the true top, and the gap of 3.1 eV is HSE06's by our DFT code.", "As the Fermi level rises through the gap, the defect's charge goes from +1 to 0. (+1/0) lies 0.07 eV above the valence-band top and 3.08 eV below the conduction-band bottom. No negative state was found to be stable in the gap.", "Counting from the valence-band top, the study from r²SCAN's energies, in the same gap, has (+1/0) at 0.07 eV. That study's energy at a charge of +1 isn't plain r²SCAN's, whose self-interaction tends to spread a carrier. The trapped hole's energy is taken from its orbital, as calculated in the same structure without that carrier.", "At a charge of 0, it has 2 Rh at 2.21 Å and 2 F at 2.65 Å, where F had 2 Rh at 1.98 Å and 2 F at 2.83 Å, and lies 0.3 Å off the site. At a charge of +1, with one unpaired electron and 80% of the atoms' spin on two Rh and one Cl, it has 2 Rh at 2.17 Å, where F had 2 Rh at 1.98 Å.", "The level (+1/0) lies so near the valence-band top that the charge +1 may not be stable. In such a compound of Rh, HSE06's gap may be too wide as well as too narrow, and the levels' depths err with it."]}, "run_times": {"this_property": ["Our DFT code, r²SCAN single point (8 atoms, 100 k-points): 7 s on 4 vCPUs (AMD EPYC).", "Our DFT code, HSE06 single point with band energies (8 atoms, 196 k-points, bands at 3 k-points): 42 s on 16 vCPUs (AMD EPYC).", "Our DFT code, r²SCAN single point with band energies (8 atoms, 6×6×6 k-mesh, bands at 4 k-points): 7 s on 4 vCPUs (AMD EPYC).", "Our DFT code, r²SCAN DFPT Γ-point phonons, permittivity and Born charges with their ground state (8 atoms, 196 k-points, further k-points of its own for the field's response): 19 s on 16 vCPUs (AMD EPYC).", "pydefect, finite-size charge corrections, 15 runs: 2 s each on 4 vCPUs, summing to 30 s.", "Its runs, timed or not, include those on the perfect crystal, and the semilocal search for the defect's structures."]}}